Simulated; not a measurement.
{"material": "amorphous Hf₂Sc₂O₇ on GaN", "family": "amorphous insulators on GaN and silicon carbide", "design": {"channel": "GaN", "host": "Hf", "guest": "Sc", "share": 0.5, "nitrogen": 0}, "what": "one cell of amorphous Hf₂Sc₂O₇", "formula": "Hf18Sc18O63", "method": "Quenched from the melt with the learned potential PET-MAD, which also gave the vibrations, and relaxed with its cell in r²SCAN (our DFT code). The gap with vibrations is from one snapshot, so its difference from the gap at rest is noisy. A gap is at Γ. It passes over one filled level for every 20 anions, and up to as many empty ones that are spread over fewer than ten atoms. The optical permittivity is from r²SCAN in VASP.", "check_against_measurements": {"summary": "Barriers for holes were compared with 18 photoemission values from three groups, mostly of simple oxides on GaN. A change of insulator within one group's values was 0.63 eV off, against 1.03 eV for predicting no change, but among the metal oxides alone it was hardly better than predicting no change. Barriers for electrons failed the same check (1.6 eV off, no better than no change), and oxynitrides, the interface's own dipole and the other properties are unchecked.", "properties": {"barrier for holes": {"bar": "missed, with an error in a change of 0.63 eV, where 0.5 was allowed and predicting no change gives 1.03", "least_change_taken_as_resolved": "0.65 eV"}}, "failed": {"barrier for electrons": "an error in a change of 1.63 eV, against a bar of 0.50 and 1.60 for predicting no change"}}, "known_limit": "Against 12 measured cases on GaN and SiC, ten of this method's conduction edges were within about 0.8 eV, as often high as low. MgO's was about 3 eV too low, and that of an oxide of Al and Ti 1.5 eV too high. So a change in the barrier for electrons between insulators was no better than predicting none.", "caveats": ["By our own rule, a cell is partly crystallised if its cations' strongest Bragg peak is over half a perfect crystal's. Glassy ones have 0.15 to 0.4 of it, and some lie between.", "The hybrid's gaps of these glasses can miss those of real films by about 2 eV either way. Silica's is 9.9 eV against a measured 8.9 (Afanas'ev and Stesmans, 2000), and MgO's barriers on GaN are 2.3 eV for holes and 0.1 for electrons, against a measured 1.2 and 2.8 (Supardan and colleagues, 2019)."], "quench_ps": 14.4, "partly_crystallised": false, "density_g_cm3": 6.535, "optical_permittivity_zz": 4.094, "gap_ev": {"r2scan": 4.491, "hse06": 5.66, "dielectric_dependent_pbe0": 6.364, "dielectric_dependent_pbe0_with_vibrations": 6.021}, "cations": {"Hf": {"anions_around": 6.333, "median_bond_angstrom": 2.094}, "Sc": {"anions_around": 5.944, "median_bond_angstrom": 2.113}}, "largest_force_left_ev_angstrom": 0.049, "structure_from_learned_potential": {"lattice_angstrom": [[10.853, 0.0, 0.0], [0.0, 10.853, 0.0], [0.0, 0.0, 10.853]], "sites_fractional": [["O", 0.4272, 0.1258, 0.9282], ["Sc", 0.5882, 0.6511, 0.9891], ["O", 0.8008, 0.1208, 0.9626], ["O", 0.18, 0.5103, 0.2259], ["Sc", 0.1372, 0.8483, 0.145], ["Sc", 0.3291, 0.4347, 0.8243], ["O", 0.7635, 0.4269, 0.4361], ["Sc", 0.6254, 0.3512, 0.7178], ["O", 0.7316, 0.9067, 0.878], ["O", 0.9451, 0.4478, 0.2376], ["Hf", 0.6841, 0.0701, 0.506], ["O", 0.871, 0.7045, 0.3836], ["O", 0.7217, 0.7396, 0.0945], ["O", 0.6769, 0.5146, 0.6476], ["O", 0.1623, 0.7149, 0.807], ["Hf", 0.8116, 0.5678, 0.7805], ["Hf", 0.6263, 0.0665, 0.8839], ["Hf", 0.6502, 0.8272, 0.7134], ["O", 0.3383, 0.8164, 0.5127], ["Hf", 0.9701, 0.1121, 0.0265], ["O", 0.6496, 0.6823, 0.8201], ["O", 0.0202, 0.0062, 0.4987], ["Sc", 0.7144, 0.0851, 0.1799], ["Hf", 0.2454, 0.1068, 0.9075], ["O", 0.6167, 0.2531, 0.8754], ["O", 0.7152, 0.4992, 0.9337], ["O", 0.5794, 0.7384, 0.5602], ["O", 0.3907, 0.4171, 0.2448], ["O", 0.7129, 0.1683, 0.3477], ["Sc", 0.0706, 0.3721, 0.1223], ["Sc", 0.9016, 0.8619, 0.5472], ["O", 0.5451, 0.9967, 0.7308], ["Hf", 0.8695, 0.3461, 0.5763], ["O", 0.2755, 0.9637, 0.7938], ["O", 0.3991, 0.3856, 0.0001], ["O", 0.2261, 0.7067, 0.0489], ["O", 0.9149, 0.5297, 0.5942], ["O", 0.1552, 0.2, 0.092], ["O", 0.0404, 0.2937, 0.643], ["Sc", 0.2391, 0.1493, 0.2498], ["Sc", 0.4917, 0.243, 0.0605], ["Hf", 0.4914, 0.827, 0.3977], ["Hf", 0.0169, 0.6219, 0.2965], ["O", 0.0586, 0.1351, 0.8678], ["O", 0.4786, 0.8229, 0.9909], ["O", 0.7677, 0.9654, 0.6345], ["Sc", 0.1108, 0.1715, 0.5291], ["O", 0.6765, 0.2644, 0.1242], ["Hf", 0.3809, 0.9482, 0.6407], ["Sc", 0.7671, 0.3264, 0.9628], ["O", 0.0169, 0.9307, 0.0133], ["O", 0.1181, 0.014, 0.2782], ["O", 0.4051, 0.1281, 0.1877], ["O", 0.9081, 0.1887, 0.194], ["O", 0.938, 0.2299, 0.4379], ["O", 0.4265, 0.7803, 0.7342], ["O", 0.3584, 0.8629, 0.271], ["Sc", 0.1723, 0.8891, 0.4471], ["Hf", 0.8516, 0.8316, 0.0013], ["O", 0.6201, 0.6888, 0.3475], ["O", 0.1189, 0.5495, 0.4526], ["O", 0.0701, 0.7791, 0.5696], ["Hf", 0.0965, 0.6115, 0.6447], ["O", 0.2682, 0.9514, 0.0379], ["O", 0.2554, 0.0481, 0.5426], ["O", 0.2105, 0.2754, 0.3921], ["O", 0.5936, 0.9201, 0.2612], ["Hf", 0.4407, 0.9446, 0.1266], ["Sc", 0.0525, 0.3257, 0.8254], ["O", 0.5894, 0.0421, 0.0588], ["O", 0.9014, 0.6995, 0.8881], ["O", 0.3899, 0.6031, 0.9108], ["O", 0.5189, 0.987, 0.4946], ["O", 0.8008, 0.9471, 0.406], ["Sc", 0.0703, 0.6338, 0.9436], ["O", 0.9532, 0.321, 0.991], ["Hf", 0.7954, 0.3371, 0.2772], ["O", 0.4233, 0.543, 0.4489], ["Sc", 0.7478, 0.6118, 0.5054], ["O", 0.7048, 0.2301, 0.5984], ["O", 0.1617, 0.4667, 0.9866], ["O", 0.2369, 0.2755, 0.818], ["O", 0.4748, 0.6224, 0.1466], ["O", 0.1245, 0.7695, 0.3138], ["Sc", 0.4477, 0.6045, 0.6333], ["Hf", 0.3204, 0.5328, 0.0861], ["Sc", 0.7503, 0.8079, 0.2661], ["Hf", 0.3175, 0.7873, 0.8921], ["O", 0.8432, 0.9494, 0.1695], ["Hf", 0.264, 0.4545, 0.3887], ["O", 0.0182, 0.5188, 0.798], ["O", 0.2652, 0.5397, 0.6609], ["O", 0.8267, 0.3631, 0.7669], ["O", 0.4638, 0.4272, 0.7077], ["O", 0.8084, 0.73, 0.6478], ["Hf", 0.5383, 0.53, 0.2874], ["O", 0.9911, 0.7059, 0.1234], ["Sc", 0.937, 0.0636, 0.3369], ["O", 0.6859, 0.4702, 0.2144]]}, "structure_after_r2scan": {"lattice_angstrom": [[10.791, 0.251, -0.387], [0.251, 10.662, -0.067], [-0.387, -0.067, 11.13]], "sites_fractional": [["O", 0.4386, 0.1209, 0.9651], ["Sc", 0.5829, 0.6539, 0.9849], ["O", 0.8028, 0.1136, 0.9817], ["O", 0.1979, 0.5138, 0.2181], ["Sc", 0.1553, 0.8461, 0.1508], ["Sc", 0.3389, 0.4351, 0.8164], ["O", 0.737, 0.4344, 0.4179], ["Sc", 0.632, 0.3435, 0.7021], ["O", 0.7399, 0.9038, 0.8809], ["O", 0.9602, 0.4455, 0.242], ["Hf", 0.6734, 0.0671, 0.4863], ["O", 0.8693, 0.6864, 0.3654], ["O", 0.7167, 0.739, 0.0987], ["O", 0.7012, 0.5061, 0.634], ["O", 0.1417, 0.7207, 0.8021], ["Hf", 0.8009, 0.562, 0.7927], ["Hf", 0.6174, 0.06, 0.8981], ["Hf", 0.6691, 0.8334, 0.7168], ["O", 0.3292, 0.8164, 0.494], ["Hf", 0.9852, 0.119, 0.0348], ["O", 0.6358, 0.6811, 0.8084], ["O", 0.011, 0.023, 0.5093], ["Sc", 0.7301, 0.0918, 0.1623], ["Hf", 0.2568, 0.109, 0.9006], ["O", 0.6252, 0.2376, 0.8456], ["O", 0.7078, 0.4952, 0.928], ["O", 0.5565, 0.7668, 0.5748], ["O", 0.4201, 0.3993, 0.2432], ["O", 0.7307, 0.1564, 0.3357], ["Sc", 0.0756, 0.3861, 0.1155], ["Sc", 0.9058, 0.8888, 0.5757], ["O", 0.5364, 0.9811, 0.7469], ["Hf", 0.8613, 0.3498, 0.5717], ["O", 0.283, 0.9714, 0.7884], ["O", 0.3942, 0.3849, 0.9972], ["O", 0.2251, 0.7103, 0.0388], ["O", 0.9316, 0.5193, 0.5579], ["O", 0.1528, 0.2106, 0.1166], ["O", 0.0291, 0.2818, 0.649], ["Sc", 0.2425, 0.1455, 0.269], ["Sc", 0.4724, 0.2607, 0.1068], ["Hf", 0.4803, 0.8276, 0.3931], ["Hf", 0.0235, 0.6256, 0.2935], ["O", 0.0673, 0.1376, 0.8824], ["O", 0.4692, 0.8195, 0.983], ["O", 0.7565, 0.9851, 0.6376], ["Sc", 0.1133, 0.1842, 0.5254], ["O", 0.6568, 0.2601, 0.1071], ["Hf", 0.3842, 0.934, 0.6359], ["Sc", 0.7553, 0.3171, 0.9615], ["O", 0.0134, 0.9319, 0.0346], ["O", 0.115, 0.0253, 0.3008], ["O", 0.4074, 0.1215, 0.2046], ["O", 0.9074, 0.1848, 0.1939], ["O", 0.9373, 0.2525, 0.4288], ["O", 0.3801, 0.7643, 0.7238], ["O", 0.3509, 0.8581, 0.2474], ["Sc", 0.158, 0.8935, 0.4524], ["Hf", 0.8515, 0.8283, 0.0244], ["O", 0.62, 0.6866, 0.3647], ["O", 0.137, 0.5548, 0.4432], ["O", 0.0655, 0.781, 0.5643], ["Hf", 0.0902, 0.6105, 0.639], ["O", 0.2626, 0.9609, 0.0302], ["O", 0.2502, 0.0475, 0.5506], ["O", 0.2251, 0.279, 0.4005], ["O", 0.5827, 0.9189, 0.277], ["Hf", 0.445, 0.9482, 0.1208], ["Sc", 0.0441, 0.3288, 0.8263], ["O", 0.6143, 0.9948, 0.0657], ["O", 0.8851, 0.6944, 0.9024], ["O", 0.3861, 0.6016, 0.9117], ["O", 0.5051, 0.9954, 0.4924], ["O", 0.801, 0.9324, 0.4233], ["Sc", 0.0649, 0.6381, 0.9361], ["O", 0.9468, 0.3238, 0.9916], ["Hf", 0.8159, 0.3421, 0.2779], ["O", 0.4308, 0.5435, 0.4452], ["Sc", 0.7666, 0.6153, 0.5004], ["O", 0.6977, 0.2343, 0.5701], ["O", 0.1552, 0.4689, 0.9806], ["O", 0.2383, 0.2781, 0.8138], ["O", 0.485, 0.6147, 0.1487], ["O", 0.1227, 0.7783, 0.3124], ["Sc", 0.4405, 0.6125, 0.6273], ["Hf", 0.3269, 0.5393, 0.0795], ["Sc", 0.7412, 0.8054, 0.2723], ["Hf", 0.3039, 0.7907, 0.8836], ["O", 0.8473, 0.9355, 0.1966], ["Hf", 0.2782, 0.4563, 0.3797], ["O", 0.0047, 0.5235, 0.7853], ["O", 0.26, 0.5355, 0.6646], ["O", 0.8295, 0.3564, 0.7659], ["O", 0.4763, 0.4418, 0.7095], ["O", 0.8193, 0.7325, 0.649], ["Hf", 0.5644, 0.5188, 0.2916], ["O", 0.998, 0.6983, 0.1186], ["Sc", 0.9261, 0.0599, 0.3423], ["O", 0.6996, 0.4688, 0.194]]}, "run_times": ["r²SCAN and HSE06 on the channel's crystal in our DFT code (4 atoms): 11 s on 16 vCPUs (Intel Xeon).", "melt, quench and vibrations of the glass with PET-MAD, 6 runs (99 atoms): 1,914 to 2,050 s each on 4 vCPUs (AMD EPYC).", "r²SCAN relaxation of the glass in our DFT code, 6 runs (99 atoms): 105 to 473 s each on 16 vCPUs (AMD EPYC, Intel Xeon).", "levels of the glass in our DFT code, once with HSE06 and twice with dielectric-dependent PBE0, 6 runs (99 atoms): 345 to 867 s each on 16 vCPUs (AMD EPYC, Intel Xeon).", "melt and quench of the insulator on the channel with PET-MAD, 10 runs (287 atoms): 755 to 1,766 s each on 16 vCPUs (AMD EPYC, Intel Xeon).", "r²SCAN relaxation of the stack in our DFT code, 10 runs (377 atoms): 460 to 949 s each on 16 vCPUs (AMD EPYC, Intel Xeon)."]}